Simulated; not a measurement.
{"formula": "SiAsTe3", "space_group": "R-3", "property": "electric field gradients and quadrupole couplings", "method": {"name": "r²SCAN+rVV10", "program": "dft", "known_error": "In our tests on 74 crystals, 83 quadrupole couplings of various elements lay typically 10% from the measured ones, and within 25% four times in five, though small ones can be far off."}, "notes": ["The gradients are for atoms at rest. Vzz is the tensor's principal value of largest size. A coupling is the size of eQVzz/h, for the isotope's tabulated quadrupole moment Q (Stone, IAEA, INDC(NDS)-0833, 2021).", "Spin–orbit coupling is left out, which can move the gradients at and beside Te. In our tests it moved some heavy elements' by next to nothing, and Bi's in Bi₂Se₃ by over half.", "The remaining notes are on the crystal's structure and ground state.", "Without spin–orbit coupling, a narrow gap in r²SCAN+rVV10 of a compound of Sb, Te, Hg or Tl can be too wide as well as too narrow.", "With spin–orbit coupling a gap in r²SCAN+rVV10 is usually too narrow, so it needn't be nearer the real one than the gap without."], "values": {"sites": {"Si": {"Vzz_1e21_V_per_m2": -3.04, "asymmetry": 0.0}, "As": {"Vzz_1e21_V_per_m2": 3.39, "asymmetry": 0.0, "Vzz_axis": "along c", "isotope": "75As", "quadrupole_coupling_size_MHz": 25.5, "highest_NQR_line_MHz": 12.8}, "Te": {"Vzz_1e21_V_per_m2": 27.4, "asymmetry": 0.25}}}, "structure": {"cell": {"a": 6.964, "c": 21.239}, "sites": [["Si", "6c", 0, 0, 0.0537], ["As", "6c", 0, 0, 0.3317], ["Te", "18f", 0.0026, 0.3488, 0.9128]], "relaxed_in": "r²SCAN+rVV10", "starting_structure": "a guess, made by putting other elements into another crystal's structure, and relaxing or resizing it with learned potentials"}, "ground_state": {"method": "r²SCAN+rVV10", "program": "dft", "energy_above_hull_meV_per_atom": 2, "magnetic_order": "none"}, "notes_on_the_results": {"notes": ["By Löwdin's projections, As's p orbital along the axis of Vzz holds 0.94 electrons, and the two across it 1.00 each on average. These counts move charge from anions to cations, so they compare only between sites with like neighbours, and to about 0.03 electron. So small an imbalance says little about the gradient."]}, "run_times": {"this_property": ["r²SCAN+rVV10 single point with electric field gradients (10 atoms, 162 k-points): 32 s on 4 vCPUs (Intel Xeon).", "r²SCAN+rVV10 single point (10 atoms, 162 k-points): 35 s on 4 vCPUs (Intel Xeon).", "Together these used 4.5 vCPU-minutes."]}}